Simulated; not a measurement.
{"property": "binding energies and charge levels of a defect pair", "host": "germanium", "formula": "Ge", "space_group": "Fd-3m", "defect": "B on a site of Ge next to an interstitial F", "symbol": "B_Ge–F_i", "method": "The defects' values and the gaps are calculated by DFT, and not measured. The main ones are the hybrid HSE06's, with r²SCAN's beside them where those were obtained. The program is the DFT code, a plane-wave PAW code, at 420 eV, with one mean-value k-point in each supercell. In every functional the cell is held at r²SCAN's lattice, and the host's sites and the distances between them are r²SCAN's. At each charge r²SCAN relaxed many starts in the small cell (sites, bonds made or broken, spins and random moves), and the best of those in the main cell. HSE06 then relaxed the best few at the charges that might be stable, with further starts where a carrier might settle on one atom. In the main cell the lowest states' energies add r²SCAN's change from that k-point to a 2×2×2 mesh. Charged cells have Kumagai and Oba's correction (Phys. Rev. B 89, 195205), by our own code, with the static permittivity. Band edges are the perfect crystal's in the same functional, a hybrid's from a coarse mesh plus r²SCAN's change to a fine one, and they aren't shifted to the measured gap. As a check of the size, r²SCAN's lowest structures were relaxed again in the large cell. There is no spin–orbit coupling, dispersion term or vibrational energy. Each run's spin is collinear and fixed. Open shells with no net spin were tried only on dangling bonds in a covalent crystal, or where some moments had turned over by themselves. Holes on separate anions were mostly tried only with parallel spins, so their net spin is undecided.", "known_error": "Against 60 measured levels of pairs, most of them in Si and none a deep one in an oxide, this method's HSE06 missed by 0.09 eV on average and by at most 0.42, so close levels or spins may be in the wrong order, and 14 of the 60 came out metastable or at or beyond a band's edge. Against 18 measured binding energies HSE06 missed by 0.21 eV on average and by at most 0.74, nearly always binding too strongly. Other functionals' values weren't checked against measurements. Levels in wide-gap oxides and nitrides are probably less sure, since they move with the share of exact exchange. The large cell moved about 95% of r²SCAN's levels and bindings by 0.09 eV or less, though it tends to move a layered host's further. Searching 61 defects again, with three times the random moves, found a lower state in HSE06 for 5 of them, by 0.2 to 0.5 eV, and at 7 of 183 stable charges.", "definitions": "The two parts are nearest neighbours of their kinds of site, and an interstitial lies beside its partner or on an atom beside it. A binding energy is the separate parts' energy less the pair's, so it's positive where they attract. At a fixed charge the parts share it in the cheapest way that their counted states allow, which may leave a hole (h⁺) or an electron (e⁻) to the crystal. At a given Fermi level each has its own stable charge, and electrons come and go at that level. A neutral defect is the lowest of its neutral state and its charged ones with their carriers given to the crystal, at the band's edge or self-trapped. Each charge has the lowest sites, shape and spin that were found for it, so a level may join states on unlike sites. Levels are thermodynamic. Stable charges, structures and unlabelled values are HSE06's. A level at or just beyond an edge is of a localised state, and may lie inside the real gap, above all where HSE06's is too narrow. Another functional's values are for the same charges, from its own valence band, and may lie outside its own gap. They're left out where no such state was obtained in it, or its lowest isn't counted. A state isn't counted if a carrier has over 30% of its weight spread on the far half of the atoms, so shallow, hydrogen-like levels are missing, and such a donor or acceptor shows as charged across the gap. Nor is one in which the host breaks down at an extreme charge, by joining its anions with more holes than the parts bring or by further atoms leaving their sites, though most that have a milder charge's shape do count, as do most pairs with v_O at +2. Such states weren't searched in full. A state's energy is its cell's less the perfect cell's, with its electrons exchanged at the valence band's top and no reservoir for its atoms. Its nearest atoms are in Å from its middle. An atom's moment is the spin in its share of the cell, which can be a neighbour's dangling bond's. A small v is a vacancy.", "notes_with_values_in_HSE06_unless_they_name_another_method": [], "band_gap_eV": {"HSE06": 0.75, "r2SCAN": 0.35}, "binding_energies": {"at_fixed_charge": [{"reaction": "B_Ge(-1) + F_i(+1) → B_Ge–F_i(0)", "binding_eV": {"HSE06": 0.79, "r2SCAN": 0.76, "r2SCAN_in_the_large_cell": 0.74}}, {"reaction": "B_Ge(-1) + F_i(-1) → B_Ge–F_i(-2)", "binding_eV": {"HSE06": -0.27, "r2SCAN": -0.26, "r2SCAN_in_the_large_cell": -0.26}}], "by_fermi_level_in_HSE06": [{"fermi_level": "the valence band's top", "reaction": "B_Ge(-1) + F_i(+1) → B_Ge–F_i(0)", "binding_eV": {"HSE06": 0.79}}, {"fermi_level": "mid-gap", "reaction": "B_Ge(-1) + F_i(-1) → B_Ge–F_i(0) + 2 e⁻", "binding_eV": {"HSE06": 0.28}}, {"fermi_level": "the conduction band's bottom", "reaction": "B_Ge(-1) + F_i(-1) → B_Ge–F_i(-2)", "binding_eV": {"HSE06": -0.27}}], "between_neutral_defects_in_HSE06": {"binding_eV": {"HSE06": 1.03}, "with_their_carriers_in_the_crystal": ["B_Ge(-1)", "F_i(-1)"]}}, "stable_charges_in_HSE06": [0, -2], "charge_transition_levels": [{"transition": "(0/-2)", "above_valence_band_eV": {"HSE06": 0.65, "r2SCAN": 0.42, "r2SCAN_in_the_large_cell": 0.42}, "below_conduction_band_in_HSE06_eV": 0.1}], "levels_of_metastable_charges_between": [{"transition": "(-1/-2)", "above_valence_band_eV": {"HSE06": 0.45, "r2SCAN": 0.22}, "below_conduction_band_in_HSE06_eV": 0.29}], "parts_alone": {"B_Ge": {"stable_charges_in_HSE06": [-1], "charge_transition_levels": []}, "F_i": {"stable_charges_in_HSE06": [1, -1], "charge_transition_levels": [{"transition": "(+1/-1)", "above_valence_band_eV": {"HSE06": 0.12, "r2SCAN": -0.09, "r2SCAN_in_the_large_cell": -0.08}, "below_conduction_band_in_HSE06_eV": 0.63}]}}, "states": [{"method": "HSE06, with r²SCAN's change to the finer mesh in its energy", "charge": 0, "stable_for_fermi_levels_eV": [0.0, 0.65], "net_spin_μB": 0, "structure": "One F lies between the sites, with 1 B at 1.48 Å and 1 Ge at 1.98 Å. One B lies 0.37 Å from a 4-fold site of Ge, with 1 F at 1.48 Å and 3 Ge at 2.14 Å. Those two atoms are 1.48 Å apart.", "energy_eV": {"HSE06": 3333.27}, "of_which_Kumagai_Oba_correction_eV": 0, "nearest_atoms": ["F -0.44 -0.44 -0.41", "B 0.44 0.44 0.41", "Ge -1.55 -1.55 -1.60", "Ge 1.59 -0.95 1.54", "Ge -0.95 1.60 1.54", "Ge 1.58 1.58 -1.00", "Ge -2.72 -2.72 0.19", "Ge 0.25 -2.71 -2.76", "Ge -2.71 0.25 -2.76"], "next_state_found": {"method": "HSE06", "higher_by_eV": {"HSE06": 0.3}, "net_spin_μB": 0, "structure": "One B lies on a 4-fold site of Ge, with 4 Ge at 2.09 to 2.15 Å. One F lies between the sites, with 2 Ge at 1.89 to 1.90 Å. Those two atoms are 3.01 Å apart. Of the host's other atoms, these have drawn apart: Ge–Ge from 2.46 to 3.77 Å."}}, {"method": "HSE06, with r²SCAN's change to the finer mesh in its energy", "charge": -1, "stable_for_fermi_levels_eV": null, "net_spin_μB": 1, "structure": "One Ge lies between the sites, with 1 F at 2.36 Å and 3 Ge at 2.41 to 2.42 Å. One F lies between the sites, with 1 B at 1.40 Å and 4 Ge at 2.36 to 2.88 Å. One B lies on a 4-fold site of Ge, with 1 F at 1.40 Å and 3 Ge at 2.15 Å. A 4-fold site of Ge is empty, 1.02 Å from the Ge, 1.34 Å from the F and 2.74 Å from the B. Its largest moments, in μB, are 0.39 on Ge.", "energy_eV": {"HSE06": 3334.117}, "of_which_Kumagai_Oba_correction_eV": 0.087}, {"method": "HSE06, with r²SCAN's change to the finer mesh in its energy", "charge": -2, "stable_for_fermi_levels_eV": [0.65, 0.75], "net_spin_μB": 0, "structure": "One B lies on a 4-fold site of Ge, with 4 Ge at 2.13 to 2.17 Å. One F lies between the sites, with 9 Ge at 2.24 to 2.87 Å and 1 B at 2.84 Å. Those two atoms are 2.84 Å apart.", "energy_eV": {"HSE06": 3334.57}, "of_which_Kumagai_Oba_correction_eV": 0.315, "nearest_atoms": ["B 1.42 -0.01 0.01", "F -1.42 0.01 -0.01", "Ge 2.63 1.23 1.25", "Ge 2.63 -1.25 -1.23", "Ge 0.08 1.19 -1.19", "Ge 0.11 -1.23 1.23", "Ge -2.85 -1.43 -1.41", "Ge -2.85 1.41 1.43", "Ge -1.40 0.00 -2.81", "Ge -1.40 2.81 0.00", "Ge -1.40 -2.82 0.02", "Ge -1.40 -0.02 2.82", "Ge -4.29 -0.01 0.01"], "next_state_found": {"method": "HSE06, with r²SCAN's change to the finer mesh in its energy", "higher_by_eV": {"HSE06": 0.21}, "net_spin_μB": 0, "structure": "One F lies between the sites, with 9 Ge at 2.27 to 2.79 Å and 1 B at 2.66 Å. One B lies on a 4-fold site of Ge, with 4 Ge at 2.13 to 2.17 Å and 1 F at 2.66 Å. Those two atoms are 2.66 Å apart."}}], "search": {"charges_tried": [-4, -3, -2, -1, 0, 1, 2], "r2SCAN_relaxations_in_the_small_cell": 374, "r2SCAN_relaxations_in_the_main_cell": 24, "HSE06_relaxations": 8}, "host_crystal": {"lattice": "relaxed in r²SCAN", "primitive_cell_Å": ["0.0000 2.8377 -2.8377", "-2.8373 -2.8377 0.0000", "0.0000 2.8377 2.8377"], "atoms_Å": ["Ge -2.1280 0.7094 -2.1283", "Ge -0.7093 2.1283 2.1283"], "static_permittivity_in_r2SCAN_xx_yy_zz": [17.6, 17.6, 17.6], "supercells": {"small": {"atoms": 64, "nearest_image_Å": 11.3}, "main": {"atoms": 216, "nearest_image_Å": 17.0, "matrix": [[3, 6, 3], [3, 0, 3], [3, 0, -3]], "k_point": [0.23, -0.23, -0.25]}, "large": {"atoms": 440, "nearest_image_Å": 23.7}}}, "run_times": ["search of many r²SCAN relaxations, four at a time, in the small cell, 11 runs (64 to 65 atoms): 558 to 2,582 s each on 16 vCPUs (AMD EPYC, Intel Xeon).", "r²SCAN relaxation, in the main cell: 79 s on 32 vCPUs (AMD EPYC).", "r²SCAN relaxation, in the main cell, 24 runs: 6 to 15 s each on one H100.", "HSE06 band edges, in the primitive cell (2 atoms): 10 s on 32 vCPUs (AMD EPYC).", "r²SCAN band edges, in the primitive cell, 2 runs (2 atoms): 6 to 20 s each on 32 vCPUs (AMD EPYC).", "HSE06 relaxation, in the main cell, 9 runs: 16 to 42 s each on one H100.", "r²SCAN single point, in the main cell on 2×2×2 k-points: 239 s on 32 vCPUs (AMD EPYC).", "r²SCAN single point, in the main cell on 2×2×2 k-points, 10 runs: 11 to 20 s each on one H100.", "r²SCAN single point, in the main cell, 4 runs: 5 to 8 s each on one H100.", "r²SCAN relaxation, in the large cell, 3 runs: 14 to 19 s each on one H100."]}